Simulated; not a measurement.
{"material": "amorphous Ta₈₀Si₁₅Nb₅ oxide", "family": "optical oxide films and glasses", "design": {"base": "Ta", "second": "Si", "second_percent": 15, "third": "Nb", "third_percent": 5, "fourth": null, "fourth_percent": 0}, "nominal_atomic_percent": {"Nb": 1.46, "O": 70.8, "Si": 4.38, "Ta": 23.36}, "method": "The learned potential PET-MAD-S 1.6 cooled 6 melts of about 100 atoms (starting temperature 3900 to 4500 K) at 86 to 98 K/ps, with its pressure corrected to DFT's, to 45% of their starting temperature, and then to 300 K in a few ps. r²SCAN+rVV10 then relaxed each glass's atoms and volume at 0 K. Springs kept the hot anions from pairing. So fast a quench leaves more disorder than a real glass has, and the composition may really crystallise or unmix. VASP then calculated the cells in r²SCAN+rVV10 at one k-point, without spin. A cell counts as relaxed if no force is over 0.15 eV/Å. A learned potential proposes how the ions follow a strain or a field, and directions in which it slides are pinned. That can leave one cell's modulus a fifth too high. The moduli are Voigt's averages, an upper bound. Neighbours are counted within 1.32 times the cation's usual distance to its three nearest anions, and their means are over the cations. The mean bond length averages each kind of bond's median. The formation energy is from the elements' crystals and molecules, whose runs had their own cutoff and k-meshes, with no correction. The electrons' responses are plain r²SCAN's. The spectrum is of independent electrons on a finer mesh, with the empty bands raised by HSE06's shift. Tauc's line is fitted where α is 30,000 to 200,000 per cm, and no gap is given where it ends well below the cells' lowest transitions. The index is at 633 nm, from ε∞ in a finite field, with that spectrum's dispersion.", "check_against_measurements": {"summary": "Against measurements on dense films and bulk glasses of oxides and oxynitrides, this method's mean error, and its root-mean-square error in a change, were: density 1% low and 5% (45 cases); Young's modulus 18% low and 21% (29 cases); index 1% high and 3% (34 cases); dielectric constant κ 3% low and 37% (76 cases); Tauc gap 13% low and 23% (31 cases, and 1 with no value). Over amorphous materials of all sorts, they were 1% high and 2% for 50 bond lengths, and 1% high and 13% for 53 coordination numbers. No formation energy or thermal conductivity was compared.", "properties": {"density": {"bar": "met", "least_change_taken_as_resolved": "12%"}, "Young's modulus": {"bar": "missed, with an error in a change of 21% (23% among films), against a bar of 11% and 64% for predicting no change", "least_change_taken_as_resolved": "26%"}, "refractive index": {"bar": "missed, with an error in a change of 4.1% among films, against a bar of 3.5% and 19% for predicting no change", "least_change_taken_as_resolved": "7%"}, "dielectric constant κ": {"bar": "missed, with an error in a change of 37% (45% among films), against a bar of 15% and 90% for predicting no change", "least_change_taken_as_resolved": "57%"}, "Tauc gap": {"bar": "missed, with an error in a change of 23%, against a bar of 9% and 39% for predicting no change", "least_change_taken_as_resolved": "26%"}, "mean bond length": {"bar": "missed, with an error in a change of 2.7% among films, against a bar of 2% and 22% for predicting no change", "least_change_taken_as_resolved": "4%"}, "mean coordination number": {"bar": "missed, with an error in a change of 13% (15% among films), against a bar of 10% and 69% for predicting no change", "least_change_taken_as_resolved": "17%"}}}, "density_g_per_cm3": {"mean": 6.486, "standard_error": 0.101, "cells": 6}, "youngs_modulus_gpa": {"mean": 86.164, "standard_error": 4.17, "cells": 6}, "refractive_index": {"mean": 1.996, "standard_error": 0.023, "cells": 4}, "static_dielectric_constant": {"mean": 14.681, "standard_error": 0.897, "cells": 4}, "tauc_gap_ev": {"mean": 4.725, "standard_error": 0.061, "cells": 4}, "mean_coordination": {"mean": 5.301, "standard_error": 0.043, "cells": 6}, "mean_bond_length_angstrom": {"mean": 1.909, "standard_error": 0.004, "cells": 6}, "formation_energy_ev_per_atom": {"mean": -2.998, "standard_error": 0.004, "cells": 6}, "reuss_lower_bound_on_youngs_modulus_gpa": 78.805, "neighbours": {"Nb": {"O": {"number": 5.556, "median_distance_angstrom": 1.981}}, "O": {"Nb": {"number": 0.117, "median_distance_angstrom": 1.981}, "Si": {"number": 0.244, "median_distance_angstrom": 1.622}, "Ta": {"number": 1.824, "median_distance_angstrom": 1.943}}, "Si": {"O": {"number": 4.0, "median_distance_angstrom": 1.622}}, "Ta": {"O": {"number": 5.525, "median_distance_angstrom": 1.943}}}, "spectrum": {"note": "Near and below the gap it includes the defect states that so fast a quench leaves.", "photon_energy_ev": [3.7, 4.2, 4.7, 5.2, 5.7, 6.2, 6.7, 7.2, 7.7], "epsilon_2": [0.0, 0.0, 0.014, 0.595, 2.349, 4.199, 4.978, 4.756, 4.369]}, "notes_on_the_results": {"remarks": ["HSE06's highest filled and lowest empty levels at Γ, which may be a defect's, lie 4.81, 4.83, 4.60, 4.84 eV apart in the cells. It puts the six levels on each side of the gap 1.07 eV further apart, on average, than r²SCAN does.", "Tauc's line is fitted to the cells' mean r²SCAN spectrum of independent electrons, raised by that much, where α is 30,000 to 200,000 cm⁻¹. α first reaches 10,000 cm⁻¹ at 4.90 eV and 100,000 cm⁻¹ at 5.35 eV.", "The cells' own indices are 1.978, 1.980, 2.063, 1.963, and those cells' mean density is 6.442 g/cm³."]}, "run_times": ["melt and quench on the learned potential PET-MAD-S 1.6 (with VASP's single points, to correct its pressure), 6 runs (96 to 103 atoms): 5,715 to 7,752 s each on 4 vCPUs (AMD EPYC).", "r²SCAN+rVV10 relaxation in VASP, 6 runs (96 to 103 atoms): 408 to 1,117 s each on 16 vCPUs (AMD EPYC, Intel Xeon).", "r²SCAN response to a field in VASP, 4 runs (99 to 103 atoms): 1,815 to 4,096 s each on 16 vCPUs (AMD EPYC, Intel Xeon).", "r²SCAN+rVV10 force constants in VASP, 4 runs (99 to 103 atoms): 750 to 915 s each on 16 vCPUs (AMD EPYC).", "r²SCAN+rVV10 elastic constants in VASP, 6 runs (96 to 103 atoms): 794 to 1,453 s each on 16 vCPUs (AMD EPYC, Intel Xeon).", "HSE06 levels in VASP, 4 runs (99 to 103 atoms): 266 to 405 s each on 16 vCPUs (AMD EPYC).", "r²SCAN optical spectrum in VASP, 4 runs (99 to 103 atoms): 951 to 1,160 s each on 16 vCPUs (AMD EPYC).", "r²SCAN response to a field in VASP (again, by damped steps, as the Born charges had missed their sum rule), 2 runs (99 to 103 atoms): 1,837 to 3,315 s each on 16 vCPUs (Intel Xeon)."]}